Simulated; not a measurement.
{"formula": "C12H21NO", "space_group": "P-1", "property": "spin–orbit splittings at the band edges", "method": {"name": "r²SCAN with spin–orbit coupling", "program": "dft", "known_error": "In our tests on 11 semiconductors with no atom heavier than tellurium, r²SCAN's split-off energies were typically 5% under the measured ones (in Carrier and Wei, arXiv:cond-mat/0403409), while its gaps are usually too narrow, and its spin splittings have had only one test against measurement (Sakano et al., arXiv:1205.3005)."}, "notes": ["The bands, and so the gap, were made self-consistent with spin–orbit coupling, with no atom moved.", "The crystal has an inversion, which with time reversal keeps every level twofold, so no band's spins are split.", "Coordinates of k are in the reciprocal axes of the conventional cell.", "The remaining notes are on the crystal's structure and ground state.", "In a crystal of molecules, the gap in r²SCAN+rVV10 was typically 35 to 45% narrower than by G₀W₀ in our tests."], "values": {"r²SCAN_gap_without_the_coupling_eV": 5.6, "r²SCAN_gap_with_the_coupling_eV": 5.6, "valence_top_at": "near k = (0.04, 0.5, 0.29)", "conduction_bottom_at": "Γ", "valence_spin_splitting_meV": 0, "valence_spin_splitting_coefficient_α_eV_Å": 0, "conduction_spin_splitting_meV": 0, "conduction_spin_splitting_coefficient_α_eV_Å": 0}, "structure": {"cell": {"a": 5.86, "b": 7.338, "c": 13.286, "alpha": 89.22, "beta": 86.91, "gamma": 76.51}, "sites": [["C", "2i", 0.0486, 0.0843, 0.2414], ["C", "2i", 0.0592, 0.7584, 0.1766], ["C", "2i", 0.0865, 0.0418, 0.8116], ["C", "2i", 0.1238, 0.7397, 0.7378], ["C", "2i", 0.1291, -0.0028, 0.3457], ["C", "2i", 0.122, 0.676, 0.2797], ["C", "2i", 0.184, 0.2254, 0.0744], ["C", "2i", 0.2528, 0.128, 0.174], ["C", "2i", 0.2678, 0.1148, 0.3999], ["C", "2i", 0.2603, 0.7887, 0.3383], ["C", "2i", 0.2976, 0.7026, 0.4431], ["C", "2i", 0.3954, 0.278, 0.0203], ["H", "2i", -0.0395, 0.6704, 0.324], ["H", "2i", 0.0341, 1.0016, 0.6093], ["H", "2i", 0.0432, 0.3249, 0.8609], ["H", "2i", 0.0428, 0.3515, 0.0874], ["H", "2i", 0.1423, 0.979, 0.8839], ["H", "2i", 0.1139, 0.1341, 0.0262], ["H", "2i", 0.1312, 0.715, 0.4866], ["H", "2i", 0.1859, 0.2644, 0.3949], ["H", "2i", 0.2188, 0.7532, 0.1289], ["H", "2i", 0.2462, 0.045, 0.7658], ["H", "2i", 0.2273, 0.5319, 0.2731], ["H", "2i", 0.2769, 0.0788, 0.4798], ["H", "2i", 0.3412, 0.2153, 0.2167], ["H", "2i", 0.3526, 0.3455, 0.9477], ["H", "2i", 0.3813, -0.0042, 0.1605], ["H", "2i", 0.4123, 0.7674, 0.4851], ["H", "2i", 0.3811, 0.5538, 0.4351], ["H", "2i", 0.4473, 0.0919, 0.3677], ["H", "2i", 0.464, 0.3737, 0.0662], ["H", "2i", 0.4323, 0.3505, 0.7151], ["H", "2i", 0.5375, 0.1535, 0.0061], ["O", "2i", 0.4838, 0.7808, 0.2873], ["N", "2i", 0.2664, 0.6036, 0.723]], "relaxed_in": "r²SCAN+rVV10", "starting_structure": "a measured one from the Crystallography Open Database"}, "ground_state": {"method": "r²SCAN+rVV10", "program": "dft", "energy_above_hull_meV_per_atom": 98, "magnetic_order": "none"}, "notes_on_the_results": {"notes": ["Without the coupling, neither edge is a threefold level that lies clear of the other bands, so no split-off energy is given.", "The remaining notes are on the crystal's structure and ground state.", "Its volume ends 8% smaller than in the measured structure from which it began. The calculation leaves out thermal and zero-point expansion."]}, "run_times": {"this_property": ["r²SCAN single point, 2 runs (70 atoms): 10 s (18 k-points) and 25 s (80 k-points) on 16 vCPUs (Intel Xeon).", "r²SCAN single point with band energies, 2 runs (70 atoms, 18 k-points): 9 s (bands at 22 k-points) and 13 s (bands at 81 k-points) on 16 vCPUs.", "r²SCAN+SOC single point with band energies (70 atoms, 18 k-points, with a search for the band edges over many further k-points): 45 s on 16 vCPUs (Intel Xeon).", "Together these used 27 vCPU-minutes."]}}